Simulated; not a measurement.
{"formula": "TlPaF6", "space_group": "R-3m", "property": "Bader charges", "method": {"name": "r²SCAN, with Bader's analysis of the density", "program": "our DFT code", "known_error": "In our tests on over 100 crystals, our DFT code's and VASP's mean charges of an element differed by 0.01 e in the median, and by about 0.3 e at most, in perchlorates, where our DFT code's match a calculation with all the electrons."}, "notes": ["A Bader charge is not an oxidation state: in a salt it's usually smaller, and in an alloy it also counts how the atoms share the space.", "Our own script averages the atoms' charges, and gives any maximum of the density on a bond between two like atoms of a non-metal or metalloid to those atoms.", "The values leave out spin–orbit coupling.", "The remaining notes are on the crystal's structure and ground state.", "Few compounds of Pa have been made, so a missing competing phase is likelier than usual.", "Where empty 5f levels set the gap, that in r²SCAN can be far narrower than a hybrid functional's, and we haven't tested it against measurement."], "values": {"mean_charges_e": {"Tl": 0.94, "Pa": 3.26, "F": -0.7}, "mean_basin_volumes_Å3": {"Tl": 29.7, "Pa": 15.9, "F": 17.3}}, "structure": {"cell": {"a": 7.968, "c": 8.156}, "sites": [["Tl", "3a", 0, 0, 0], ["Pa", "3b", 0, 0, 0.5], ["F", "18h", 0.1212, 0.8788, 0.6561]], "relaxed_in": "r²SCAN", "starting_structure": "a calculated one from the Alexandria database"}, "ground_state": {"method": "r²SCAN", "program": "our DFT code", "energy_above_hull_meV_per_atom": 62, "magnetic_order": "none"}, "notes_on_the_results": {"notes": ["The remaining notes are on the crystal's structure and ground state.", "The crystal lies 62 meV per atom above another structure of this formula, one from our own calculations in space group C2/m."]}, "run_times": {"this_property": ["Our DFT code, r²SCAN single point with Bader charges (8 atoms, 7×7×7 k-mesh): 28 s on 4 vCPUs (Intel Xeon)."]}}